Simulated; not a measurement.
{"formula": "Ca2Y3Te6", "space_group": "C2/m", "property": "optical response and colour of a metal", "method": {"name": "r²SCAN+rVV10", "program": "dft", "known_error": "In our tests on 21 metals, its reflectance near 633 nm missed the measured one by 4 percentage points in the median, but by 19 to 28 in copper, TiN and AuAl₂, and in an earlier test by 38 in VN."}, "notes": ["The spectrum is that of independent particles, without local fields or spin–orbit coupling. The free electrons' damping isn't calculated, but taken as 0.1 eV. The transitions between bands are smeared by 0.1 eV, and their lifetimes, which would smooth peaks and dips, are left out.", "A reflectance is a flat surface's at normal incidence, and the colour is that of its mirror reflection in daylight. They and ε are means over polarisations. The film is free-standing and has that mean ε, and the sunlight is AM1.5G. The sphere is far smaller than the wavelength, and a value for a range is a mean over photon energy.", "The lowest plasmon is taken as the first energy at which ε₁ rises through zero with an ε₂ under 2, or under 5 if that zero is sharp. The strongest peak of energy loss can lie far higher."], "structure": {"cell": {"a": 7.538, "b": 13.052, "c": 7.691, "beta": 109.06}, "sites": [["Ca", "4g", 0, 0.1663, 0], ["Y", "2c", 0, 0, 0.5], ["Y", "4h", 0, 0.3323, 0.5], ["Te", "4i", 0.2551, 0, 0.2546], ["Te", "8j", 0.2492, 0.3352, 0.2535]], "relaxed_in": "r²SCAN+rVV10", "starting_structure": "a calculated one from the Alexandria database"}, "values": {"unscreened_plasma_energy_of_free_electrons_eV": 2.66, "least_unscreened_plasma_energy_over_polarisations_eV": 2.37, "polarisation_of_plasmon_and_onset": "in the direction in which the crystal conducts best", "lowest_plasmon_eV": 1.01, "interband_onset_eV": 2.4, "width_of_clear_window_above_plasmon_eV": 1.39, "reflectance_percent": {"450 nm": 34, "550 nm": 26, "633 nm": 21, "650 nm": 21}, "permittivity_at_633_nm": {"ε1": 7.4, "ε2": 0.35}, "interband_ε2": {"0.5 eV": 0.07, "0.75 eV": 0.02, "1 eV": 0.01, "1.25 eV": 0.04, "1.5 eV": 0.07, "2 eV": 0.27, "3 eV": 8.1, "5 eV": 9.0}, "colour_CIELAB": {"L*": 58, "a*": -3, "b*": -12, "C*": 12}, "sunlight_absorbed_by_an_opaque_piece_percent": 73, "daylight_through_a_10_nm_film_percent": 76, "width_of_hyperbolic_range_eV": 0.03, "absorption_of_a_small_sphere_in_water_um2_per_um3": {"400 to 700 nm": 5.1, "700 to 1350 nm": 2.1}, "mean_interband_ε2_from_800_to_2500_nm": 0.04}, "ground_state": {"method": "r²SCAN+rVV10", "program": "dft", "energy_above_hull_meV_per_atom": 4, "magnetic_order": "none"}, "notes_on_the_results": {"notes": ["The free electrons' plasma energy is 2.66 eV (2.8 along a, 2.8 along b and 2.4 perpendicular to the ab plane). The plasmon is given for light polarised in the direction in which the crystal conducts best. With the transitions between bands, the lowest plasmon lies at 1.01 eV, where that polarisation's ε₁ rises through zero and ε₂, with the free electrons' part, is 0.76.", "Up to 8 eV, the mean ε₂ of the transitions between bands has local peaks of 8.5 at 2.9 eV and 11 at 5.5 eV. For light polarised in the direction in which the crystal conducts best, the ε₂ of the transitions between bands first reaches 1 at 2.40 eV. It stays under 1 from the plasmon up to 2.40 eV, which is a clear window of 1.39 eV.", "Between 0.5 and 5 eV, a small sphere of it in water absorbs with its most prominent peak at 0.84 eV, where its cross-section for each volume is 49 μm² per μm³ and ε is −3.6 + 1.3i for the polarisation that absorbs most. The sphere's plasmon needs ε₁ near −3.5 and a small ε₂.", "From 5.74 eV to 6.00 eV, ε₁ is negative for one polarisation and positive for another, and that is the widest of several such stretches. But to count as hyperbolic it has to be larger in size than ε₂ in both, and no such range is 0.05 eV wide. Within that stretch it comes nearest at 5.88 eV, where ε is −0.51 + 9.0i along b and 0.51 + 9.0i at 12° from c."]}, "run_times": {"this_property": ["r²SCAN+rVV10 single point with independent-particle optics (11 atoms, 192 k-points, 96-point k-mesh for the optics, 198 bands, k·p interpolation between the k-points): 63 s on 16 vCPUs (AMD EPYC)."]}}